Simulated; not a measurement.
{"formula": "Mg2Nb2O7", "space_group": "C2/m", "property": "relaxed structure and formation energy", "method": {"name": "r²SCAN", "program": "dft", "known_error": "On oxides and halides in our tests, it missed measured formation enthalpies by 0.07 eV per atom and volumes by 1% on average. Its competing phases and elements may have used one too. Put on one zero, their energies agreed within 0.13 meV per atom in nine of ten, but about one magnetic run in fifty ended in another state."}, "notes": ["A learned potential took the relaxation's first steps, and DFT finished it. No distortion of lower symmetry was looked for, except any that an order of spins or orbitals brings, so the crystal may be unstable against one.", "The hull is built from a list of measured and predicted phases of these elements, in the same method. Most of those were relaxed by a learned potential and then loosely by DFT, which in a few left the potential's cell as it was.", "In our tests the cohesive energies of 22 transition metals missed by 0.4 eV per atom on average, and a compound carries its elements' errors in proportion.", "A label such as O1 counts that element's sites, in the structure's order.", "The formation energy is relative to hcp Mg, bcc Nb and O₂ molecules.", "In a wide-gap oxide of Ti, V, Nb, Ta, Mo or W, the gap in r²SCAN is typically 0 to 15% below the measured edge of absorption, by our tests."], "structure": {"cell": {"a": 6.596, "b": 8.725, "c": 5.274, "beta": 102.08}, "sites": [["Mg", "4g", 0, 0.3156, 0], ["Nb", "4i", 0.2536, 0, 0.3903], ["O", "2c", 0, 0, 0.5], ["O", "4i", 0.4394, 0, 0.7283], ["O", "8j", 0.2218, 0.1759, 0.1985]], "relaxed_in": "r²SCAN", "before_relaxation": {"source": "a calculated one from the Alexandria database", "space_group": "C2/m", "cell": {"a": 6.694, "b": 8.849, "c": 5.35, "beta": 102.47}, "sites": [["Mg", "4g", 0, 0.3164, 0], ["Nb", "4i", 0.2528, 0, 0.3899], ["O", "2c", 0, 0, 0.5], ["O", "4i", 0.4401, 0, 0.7295], ["O", "8j", 0.2199, 0.1759, 0.1971]]}}, "values": {"formation_energy_eV_per_atom": -2.932, "energy_above_hull_meV_per_atom": 65, "cohesive_energy_eV_per_atom": 6.22, "band_gap_eV": 3.9, "gap_is_direct": false, "least_direct_gap_eV": 4.04, "density_g_per_cm3": 3.88, "volume_Å3_per_atom": 13.49, "magnetic_order": "none", "dimensions_of_bonding": 3, "is_polar": false, "nearest_neighbours_Å": {"Nb–O": 1.83, "Mg–O": 2.02}, "neighbours": {"Mg": "6 O (2 at 2.02, 2 at 2.14 and 2 at 2.30 Å)", "Nb": "5 O (4 at 1.83 to 1.94 and 1 at 2.24 Å) [NbO₅ trigonal bipyramid]", "O1": "2 Nb at 1.88 Å (180° apart)", "O2": "2 Nb at 1.94 and 2.24 Å and 2 Mg at 2.14 Å", "O3": "1 Nb at 1.83 Å and 2 Mg at 2.02 and 2.30 Å"}, "shortest_distances_of_other_pairs_Å": {"Nb–Nb": 3.21, "Mg–Mg": 3.22, "Mg–Nb": 3.3}, "lowest_mixture_of_other_formulas": [{"formula": "MgNb2O6", "space_group": "Pbcn", "share_of_atoms": 0.545, "formation_energy_eV_per_atom": -2.993, "structure_is_from": "the Materials Project"}, {"formula": "Mg4Nb2O9", "space_group": "P-3c1", "share_of_atoms": 0.455, "formation_energy_eV_per_atom": -3.001, "structure_is_from": "the Materials Project"}], "energy_above_that_mixture_meV_per_atom": 65}, "notes_on_the_results": {"notes": ["Through its 6 O, Mg shares edges with 3 Mg and 2 Nb, and corners with 4 Nb. Through its 5 O, Nb shares edges with 2 Mg and 1 Nb, and corners with 4 Mg and 1 Nb (Nb–O–Nb 180°).", "Another structure of this formula, one built by analogy with a form of Mg₂V₂O₇, in space group P-1, lies 20 meV per atom below the crystal. That structure has a formation energy of −2.951 eV per atom and 12.7 Å³ per atom, and is listed with 22 atoms in its primitive cell. On its own mesh of k-points, that structure's gap is 3.9 eV in r²SCAN.", "No moments survive from a start with parallel spins.", "The band gap is indirect, from Γ to the zone-boundary point k = (0, 1, 0). The least direct gap lies at the zone-boundary point k = (0, 1, 0). Here k is in the reciprocal axes of the conventional cell."]}, "run_times": {"relaxation_and_ground_state": ["The learned potential PET-MAD, first guess at the structure, which DFT may not use (11 atoms): 14 s on 4 vCPUs (AMD EPYC).", "r²SCAN single point, 2 runs (11 atoms): 7 s (75 k-points, spin-polarised) and 17 s (288 k-points) on 4 vCPUs.", "r²SCAN relaxation (11 atoms, 75 k-points, 6 steps): 14 s on 4 vCPUs (Intel Xeon Platinum 8488C).", "r²SCAN single point with band energies (11 atoms, 75 k-points, bands at 125 k-points): 12 s on 16 vCPUs (Intel Xeon).", "r²SCAN single point with band energies (11 atoms, 75 k-points, bands at 10 k-points): 12 s on 4 vCPUs (AMD EPYC 7R13).", "Together these used 7.5 vCPU-minutes."]}}